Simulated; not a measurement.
{"formula": "Sm2Fe12P7", "space_group": "P-6", "property": "vacancy", "of": {"defect": "Sm vacancy", "site": ["Sm", "1d", "1/3", "2/3", 0.5], "charge": 0}, "method": {"name": "r²SCAN supercell, relaxed in a fixed cell", "program": "our DFT code", "known_error": "In 25 pure metals the vacancy's energy was 0.3 eV from the measured one on average and up to 1.1 eV off; no alloy or metallic compound was checked, and of magnetic compounds only two oxides, whose O vacancies were 0.3 and 0.9 eV too high."}, "notes": ["It is in an antiferromagnetic supercell of 126 atoms that repeats every 9.3 Å.", "The 4f electrons of Sm are held in the core, so their moments are left out, and their number can't change beside a vacancy.", "In the compound the chemical potential of Sm is at most its element's, and wherever it is lower, the vacancy costs less by as much.", "An element's sites are numbered in the order in which the structure lists them.", "The remaining notes are on the crystal's structure and ground state.", "Sm is calculated as trivalent, with its 4f electrons held in the core, so their moment and levels are left out. Its PAW file is pslibrary's, regenerated with an added f projector that was set by agreement with VASP.", "r²SCAN puts the magnetic metals Cr, Fe and Co too low in energy beside many of their compounds, so one that has been made can seem unstable, most of all where that element is among its competing phases.", "r²SCAN can give a metal moments that are too large, or that the real one lacks, and can choose the wrong order."], "caution": "The crystal's structure or ground state is in some doubt; see the notes after the results.", "structure": {"cell": {"a": 9.334, "c": 3.6}, "sites": [["Sm", "1a", 0, 0, 0], ["Sm", "1d", "1/3", "2/3", 0.5], ["Fe", "3j", 0.0945, 0.3789, 0], ["Fe", "3j", 0.3967, 0.2211, 0], ["Fe", "3k", 0.0618, 0.7704, 0.5], ["Fe", "3k", 0.5439, 0.1147, 0.5], ["P", "1e", "2/3", "1/3", 0], ["P", "3j", 0.0712, 0.6183, 0], ["P", "3k", 0.2671, 0.0597, 0.5]], "relaxed_in": "r²SCAN", "starting_structure": "a calculated one from the Materials Project"}, "values": {"formation_energy_with_its_atom_put_in_its_element_eV": 3.26, "the_same_with_no_atom_moved_eV": 3.48, "element_as": "rhombohedral Sm (space group R-3m)", "change_of_net_moment_without_4f_moments_muB": 0.6}, "ground_state": {"method": "r²SCAN", "program": "our DFT code", "energy_above_hull_meV_per_atom": 51, "magnetic_order_without_4f_moments": "antiferromagnetic", "kind_of_order_is_decided_in_this_method": false}, "notes_on_the_results": {"notes": ["Of the sites that DFT relaxed, the cheapest is Sm2.", "Relaxing moves the nearest atoms: 6 P by 0.08 Å inwards on average; 9 Fe by 0.03 Å inwards on average.", "A learned potential (PET-OMat) gave DFT its first guesses, and found no other low minimum by pushing the atoms around this vacancy. Also relaxed: Sm1, 0.10 eV higher (its largest move is P's 0.15 Å).", "The remaining notes are on the crystal's structure and ground state.", "The magnetic order is undecided, since the lowest states are too close to rank with confidence.", "A non-collinear magnetic order, of which none was calculated, is likely to be lower.", "In its magnetic order, a distortion strains the crystal by up to 0.3% and shifts atoms by up to 0.07 Å, which is averaged out in the structure that is given."]}, "run_times": {"this_property": ["Choice of a supercell: 2 s on 16 vCPUs (AMD EPYC).", "The learned potential PET-OMat, relaxations of a supercell with a vacancy (125 atoms, 2 defect positions): 2.3 min on 16 vCPUs (AMD EPYC).", "Our DFT code, r²SCAN relaxation in a fixed cell, 3 runs (12 k-points, spin-polarised): from 4.5 min (126 atoms, 6 steps) to 7.1 min (125 atoms, 6 steps) on 16 vCPUs (AMD EPYC), summing to 18 min.", "Our DFT code, r²SCAN single point, 4 runs (spin-polarised): from 35 s (42 atoms, 36 k-points) to 4.9 min (125 atoms, 12 k-points) on 16 vCPUs (AMD EPYC), summing to 13 min.", "Our DFT code, r²SCAN single point, 3 runs (90 k-points, spin-polarised): from 10 min (126 atoms) to 28 min (125 atoms) on 32 vCPUs, summing to 52 min.", "Together these used 37 vCPU-hours.", "Its runs, timed or not, include those on the perfect crystal, but not any shared ones behind its element's energy."]}}